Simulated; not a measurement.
{"formula": "Ag3Mg2(PO4)3", "space_group": "C2/c", "property": "electric field gradients and quadrupole couplings", "method": {"name": "r²SCAN", "program": "dft", "known_error": "In our tests on 74 crystals, none a known magnet or with a U, 83 quadrupole couplings lay typically 10% from the measured ones, but small ones can be far off, and in four salts with nearly degenerate d orbitals Fe's Mössbauer splittings were mostly 1.6 to 3 times too large."}, "notes": ["The gradients are for atoms at rest. Vzz is the tensor's principal value of largest size. A coupling is the size of eQVzz/h, for the isotope's tabulated quadrupole moment Q (Stone, IAEA, INDC(NDS)-0833, 2021). A site's number counts its element's sites in the structure's order.", "The gradients are those of the magnetic state, whose order, uneven filling of the orbitals or slight distortion can give a site a gradient or an asymmetry that the structure's symmetry forbids. Where it makes a site's atoms differ, the largest is given. An NQR line leaves out the hyperfine field of that order, which would split it.", "The remaining notes are on the crystal's structure and ground state.", "r²SCAN can choose the wrong magnetic order, or give one to a crystal that really has none."], "caution": "Some of these results are doubtful; see the notes after them.", "structure": {"cell": {"a": 12.396, "b": 12.598, "c": 6.468, "beta": 115.87}, "sites": [["Ag", "4a", 0, 0, 0], ["Ag", "4e", 0, 0.2661, 0.25], ["Ag", "4e", 0, 0.5132, 0.25], ["Mg", "8f", 0.2257, 0.3408, 0.1382], ["P", "4e", 0, 0.7874, 0.25], ["P", "8f", 0.2401, 0.395, 0.6426], ["O", "8f", 0.0502, 0.2858, 0.964], ["O", "8f", 0.0932, 0.1388, 0.7264], ["O", "8f", 0.1243, 0.0888, 0.2911], ["O", "8f", 0.1752, 0.4976, 0.1134], ["O", "8f", 0.1855, 0.3374, 0.4093], ["O", "8f", 0.2256, 0.3255, 0.8232]], "relaxed_in": "r²SCAN", "starting_structure": "a guess, made by putting other elements into another crystal's structure, and relaxing or resizing it with learned potentials"}, "values": {"sites": {"Ag1": {"Vzz_1e21_V_per_m2": -8.11, "asymmetry": 0.74}, "Ag2": {"Vzz_1e21_V_per_m2": 12.7, "asymmetry": 0.42}, "Ag3": {"Vzz_1e21_V_per_m2": -8.16, "asymmetry": 0.86}, "Mg": {"Vzz_1e21_V_per_m2": -0.86, "asymmetry": 0.24, "Vzz_axis": "at 16° to its shortest bond (to O)", "isotope": "25Mg", "quadrupole_coupling_size_MHz": 4.14, "highest_NQR_line_MHz": 1.23}, "P1": {"Vzz_1e21_V_per_m2": 0.95, "asymmetry": 0.31}, "P2": {"Vzz_1e21_V_per_m2": -1.07, "asymmetry": 0.55}, "O1": {"Vzz_1e21_V_per_m2": 8.85, "asymmetry": 0.64, "isotope": "17O", "quadrupole_coupling_size_MHz": 5.48, "highest_NQR_line_MHz": 1.54}, "O2": {"Vzz_1e21_V_per_m2": 8.47, "asymmetry": 0.96, "isotope": "17O", "quadrupole_coupling_size_MHz": 5.24, "highest_NQR_line_MHz": 1.4}, "O3": {"Vzz_1e21_V_per_m2": 8.8, "asymmetry": 0.95, "isotope": "17O", "quadrupole_coupling_size_MHz": 5.45, "highest_NQR_line_MHz": 1.45}, "O4": {"Vzz_1e21_V_per_m2": 8.38, "asymmetry": 0.44, "isotope": "17O", "quadrupole_coupling_size_MHz": 5.19, "highest_NQR_line_MHz": 1.5}, "O5": {"Vzz_1e21_V_per_m2": -9.25, "asymmetry": 0.96, "isotope": "17O", "quadrupole_coupling_size_MHz": 5.72, "highest_NQR_line_MHz": 1.52}, "O6": {"Vzz_1e21_V_per_m2": 9.03, "asymmetry": 0.27, "isotope": "17O", "quadrupole_coupling_size_MHz": 5.59, "highest_NQR_line_MHz": 1.65}}}, "ground_state": {"method": "r²SCAN", "program": "dft", "energy_above_hull_meV_per_atom": 3, "magnetic_order": "ferrimagnetic"}, "notes_on_the_results": {"notes": ["Where the asymmetry is near 1, Vzz's sign and axis say little.", "The remaining notes are on the crystal's structure and ground state.", "Its opposed Ag moments are equal, as in an antiferromagnet, and it counts as ferrimagnetic only because no symmetry relates their sites.", "Without a U, the gap in r²SCAN of a compound with moments on an open d shell can be several times too narrow."]}, "run_times": {"this_property": ["r²SCAN single point with electric field gradients, 2 runs (40 atoms, spin-polarised): 81 s (120 k-points) and 2.1 min (224 k-points) on 16 vCPUs (AMD EPYC)."]}}